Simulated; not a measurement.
{"formula": "NaCdSbS3", "space_group": "C2/c", "property": "refractive index and optical absorption", "method": {"name": "r²SCAN by independent particles, moved to HSE06's gap, without excitons, local fields, phonons or spin–orbit coupling", "program": "dft", "known_error": "In our tests on 54 crystals with direct gaps over 1.2 eV, it missed the refractive index measured below the gap by 3% on average, while Abbe numbers were about a quarter too high, and absorption near the edge was often only half the measured."}, "notes": ["Local fields, which are strong in a molecule or a molecular ion, would lower the index most along its bonds, and can halve the birefringence. If p, d or f levels of Sb form a band edge, spin–orbit coupling mixes them, which can brighten a weak or forbidden transition, though not one that parity forbids, and can shrink the spread between polarisations.", "The onsets share the error of HSE06's gap. In our tests on 150 semiconductors to which it gave 1 to 4 eV, HSE06 missed the measured gap by 0.3 eV on average, and was up to about 1 eV too narrow in ionic ones.", "Coordinates of k are in the reciprocal axes of the conventional cell.", "The remaining notes are on the crystal's structure and ground state.", "The gap in r²SCAN is typically 20 to 30% too narrow, by our tests."], "caution": "Some of these results are doubtful; see the notes after them.", "values": {"refractive_index_at_long_wavelengths": 2.56, "electronic_permittivity": 6.55, "refractive_index_at_589_nm": 2.8, "refractive_index_at_589_nm_by_polarisation": {"along b": 2.75, "at 3° from c": 2.76, "nearly perpendicular to the bc plane": 2.89}, "birefringence_at_long_wavelengths": 0.11, "birefringence_at_589_nm": 0.145, "abbe_number": null, "onset_of_direct_absorption_at_1_per_μm_eV": 2.68, "onset_above_band_gap_eV": 0.3, "onset_of_direct_absorption_at_10_per_μm_eV": 3.02, "direct_absorption_at_589_nm_per_μm": 0, "efficiency_of_an_ideal_solar_cell_0.5_μm_thick_by_direct_absorption_percent": 8.1}, "structure": {"cell": {"a": 8.21, "b": 8.263, "c": 17.132, "beta": 103.1}, "sites": [["Na", "8f", 0.1621, 0.1498, 0.0792], ["Cd", "4e", 0, 0.3789, 0.25], ["Cd", "4e", 0, 0.8721, 0.25], ["Sb", "8f", 0.1791, 0.3761, 0.5949], ["S", "8f", 0.0492, 0.4354, 0.4009], ["S", "8f", 0.0974, 0.0743, 0.9032], ["S", "8f", 0.2493, 0.3317, 0.742]], "relaxed_in": "r²SCAN", "starting_structure": "a calculated one from the Materials Project"}, "ground_state": {"method": "r²SCAN", "program": "dft", "energy_above_hull_meV_per_atom": 10, "magnetic_order": "none"}, "notes_on_the_results": {"notes": ["Every transition is moved up by 0.44 eV, which makes the least direct gap 2.62 eV, as in HSE06. The band gap in HSE06 is 2.38 eV, and without phonons nothing is absorbed between the two.", "The transition across r²SCAN's least direct gap, at a point near k = (0.97, 0, −0.76), is weak: its Kane energy 2|p|²/m is 0.12 eV, as a mean over polarisations. The first transition at that point whose mean Kane energy is 1 eV or more lies 0.12 eV higher.", "Some polarisation reaches 1 per μm at 2.66 eV, and at 2.87 eV all of them do, a spread of 0.21 eV. The first polarisation lies at 19° from a and the last nearly perpendicular to the ab plane, 74° apart.", "Up to 10 eV, the mean ε₂, smoothed, has peaks of 9.1 at 4.3 eV and 6.0 at 7.9 eV.", "The mean index rises by 0.2693 from 656 to 486 nm, for an Abbe number of 6.7, which doesn't count, since the crystal absorbs at or near those wavelengths.", "Sunlight (AM1.5G) offers 7.7 mA/cm² above the band gap of 2.38 eV, of which a film 500 nm thick on a mirror, with no reflection at its front, absorbs 4.3 by direct transitions. With only the radiative loss of a perfect absorber with that gap, a film's efficiency would be 8.1%.", "Spin–orbit coupling, which is left out, narrows the least direct gap by 0.07 eV, and may move the onsets by as much."]}, "run_times": {"this_property": ["HSE06 single point with band energies (24 atoms, 18 k-points, bands at 7 k-points): 41 s on 32 vCPUs (AMD EPYC).", "r²SCAN single point with independent-particle optics, 2 runs (24 atoms, 48 k-points): 24 s (1 k-point for the optics, 41 empty bands) and 8.3 min (105 empty bands) on 16 vCPUs (AMD EPYC).", "Together these used 2.7 vCPU-hours."]}}